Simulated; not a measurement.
{"step": "CH3C(CH2)NCCHN* → CH3C(CH)NCCHN* + H*", "face": "CoSi₂(110)", "about": "Part of a network of reactions for the thermal atomic layer deposition of CoSi2 on itself. The slab was cut from the crystal at rev-vdW-DF2's lattice (a = 5.349 Å), and is 7.6 Å thick, with its lowest 60% of atoms held and Co and Si outermost. In rev-vdW-DF2 its surface energy is 16% above that of the lowest face that was tried, (111), at chemical potentials midway between those of the film's equilibria with its two neighbouring solids. In rev-vdW-DF2's tests of this slab with Cl, CO and an adatom, a finer k-mesh than the energies' moved an energy of adsorption by up to 0.03 eV (1.8%), a wider cell (where the site was the same) by 0.02 eV (1.3%), and more held layers by 0.03 eV (1.8%), where the percentages are of those energies' mean size.", "method": "Plane-wave PAW DFT in our DFT code. rev-vdW-DF2 made the structures and vibrations, from starts that learned potentials proposed, and r²SCAN+rVV10, optB88-vdW and RPBE are single points on those structures. optB88-vdW is close kin to rev-vdW-DF2, so their agreement shows little, and RPBE has no dispersion, so it binds large fragments too weakly. A star marks what is adsorbed. Each fragment is alone in its cell on a clean face, where a film that grows is crowded and rough. Energies are electronic, with no zero-point energy unless they say so. The slab is Co30Si60, with its lowest 54 atoms held, in a cell of 1.21 nm² by 25 Å, with a dipole correction. Its k-mesh is 2×2 shifted for structures and 3×3 shifted for energies, which are extrapolated from a Gaussian smearing of 0.2 eV. Each energy had a search for lower electronic states. rev-vdW-DF2's also tested for a magnet, and the other methods have spin only where it found one. Wavenumbers are with the slab held still, so by the reduced mass the stretch of a bond to one of its atoms is too low, by up to about half where that atom is much the lighter. Reactants and products are each at their lowest found, and apart, from runs that aren't among those timed here. Atoms count as bonded within 1.22 times the sum of their covalent radii plus 0.1 Å, and hollows of different stacking aren't told apart.", "search": "The learned potential PET-MAD began 18 scans and 40 guesses with the bonds half made, and refined the lowest, which it also tried at 24 other places. Another learned potential climbed from 32 copies of the lowest tops. DFT tried 3 of the lowest paths, and a lower one may exist. Moves between sites and conformers are taken to be faster than the step. One calculator jumped between all these structures, which is the likely cause of any warning on its trajectory's energy.", "known_errors": ["Against 15 barriers of small molecules on Ru, Rh, Ir and NiAl, derived from measurements (three are those of functionals that match molecular beams, one of them RPBE), the mean absolute error was 0.41 eV (46% of the mean size) in rev-vdW-DF2, 0.50 (55%) in r²SCAN+rVV10, 0.35 (39%) in optB88-vdW and 0.16 (18%) in RPBE. On average rev-vdW-DF2 put the 7 from the gas 0.56 eV (77%) too low, the 5 splittings on the surface 0.29 eV (31%) too low and the 3 recombinations 0.28 eV (22%) too high. In rev-vdW-DF2, 29 differences between them of over 0.2 eV (0.87 on average) were 58% off, and 86% had the right sign. So rev-vdW-DF2 missed our pass mark (0.2 eV and 25%, with differences under 50% off and 85% right in sign). RPBE met it. Trends between faces are barely tested. No measured case had a halogen, a precursor or a large ligand, or was on Mo or a silicide.", "A random 162 steps were searched again on PET-MAD alone, about three times as hard and from another seed. In rev-vdW-DF2 its top was over 0.1 eV lower (about 14% of a typical barrier) in 24, and that much higher in 11. Only 10 of the lower ones were converged saddles that lead to the products, and those were at most 0.5 eV lower.", "As a test of the program alone, VASP made r²SCAN+rVV10 single points on the same structures for 1099 steps of smaller fragments without spin. Its barriers differed from our DFT code's by a mean 0.004 eV (0.6% of their mean size), and by at most 0.03."], "outcome": "The top is a saddle that was converged on DFT's forces, with a negative curvature along its mode. DFT relaxations from its two sides gave the structures before and after it. Those could stop at 0.05 eV/Å, so either may be a shelf and no true minimum.", "top_above_the_reactants_eV": {"rev-vdW-DF2": 0.33, "r²SCAN+rVV10": 0.33, "optB88-vdW": 0.36, "RPBE": 0.36, "range": "0.03 eV, 9% of their mean size (0.03 eV without RPBE)"}, "reaction_energy_eV": {"rev-vdW-DF2": -0.07, "r²SCAN+rVV10": -0.11, "optB88-vdW": -0.07, "RPBE": -0.04, "range": "0.07 eV, of values near zero (0.04 eV without RPBE)", "signs": "agree"}, "rates": {"about": "By transition-state theory, at kT/h over the highest in free energy of the top and the two sides, with no tunnelling, diffusion or count of equivalent paths. Where two fragments meet, a constant is per site, and is to be multiplied by both coverages. The adsorbate's atoms vibrate harmonically on a rigid slab, with imaginary modes and those under 50 cm⁻¹ raised to that, which understates the entropy of what is loosely bound.", "°C": [200, 300, 400], "forward": {"rev-vdW-DF2_zero_point_change_to_the_top_eV": -0.12, "rev-vdW-DF2_prefactor_over_the_top_at_300_°C_per_s": "9.6e+12", "log10_rate_constant_per_s": {"rev-vdW-DF2": [10.7, 11.2, 11.5], "r²SCAN+rVV10": [10.7, 11.2, 11.5], "optB88-vdW": [10.4, 10.9, 11.3], "RPBE": [10.4, 10.9, 11.3], "range": [0.3, 0.3, 0.2], "range_without_RPBE": [0.3, 0.3, 0.2]}}, "backward": {"rev-vdW-DF2_zero_point_change_to_the_top_eV": -0.03, "rev-vdW-DF2_prefactor_over_the_top_at_300_°C_per_s": "9.3e+12", "log10_rate_constant_per_s": {"rev-vdW-DF2": [9.0, 9.8, 10.3], "r²SCAN+rVV10": [8.6, 9.4, 10.0], "optB88-vdW": [8.7, 9.5, 10.0], "RPBE": [9.0, 9.7, 10.3], "range": [0.4, 0.4, 0.3], "range_without_RPBE": [0.4, 0.4, 0.3]}}}, "in_rev-vdW-DF2": {"apart": {"CH3C(CH2)NCCHN*": "C to 1 Co and 1 Si (×2); H to 1 Co; N to 2 Si", "CH3C(CH)NCCHN*": "C to 1 Co and 1 Si (×2); N to 2 Si", "H*": "H to 1 Co and 1 Si"}, "along_the_path": {"before": {"eV_against_the_top_on_the_structures_mesh": -0.33, "parting_C1–H3_Å": 1.16, "bonded": "C to 1 Co and 1 Si (×2); H to 1 Co; N to 2 Si"}, "top": {"eV_against_the_top_on_the_structures_mesh": 0.0, "parting_C1–H3_Å": 1.7, "bonded": "C to 1 Co and 1 Si (×2); H to 1 Co and 1 Si; N to 2 Si"}, "after": {"eV_against_the_top_on_the_structures_mesh": -0.02, "parting_C1–H3_Å": 2.01, "bonded": "C to 1 Co and 1 Si (×2); H to 1 Co and 1 Si; N to 2 Si"}}, "at_the_top": {"bonds_to_the_slab_Å": {"C1–Si(s)": [1.89], "C1–Co(s)": [2.08], "H3–Co(s)": [1.55], "H3–Si(s)": [1.87], "C10–Co(s)": [2.03], "C10–Si(s)": [2.03], "N13–Si(s)": [1.82, 1.85]}, "own_bonds_Å": {"C1–C4": 1.48, "C4–C5": 1.5, "C4–N9": 1.3, "N9–C10": 1.4, "C10–C11": 1.44, "C11–N13": 1.33}, "bader_charge_e": -2.65, "bader_charges_e": {"C1": -0.8, "C4": 0.64, "C5": 0.02, "N9": -1.1, "C10": -0.23, "C11": 0.53, "N13": -1.75}, "work_function_eV": {"clean": 5.09, "with_it": 4.7}, "d_band_centre_of_the_bonded_atoms_when_clean_eV": -1.17, "largest_move_of_a_slab_atom_Å": 0.28, "wavenumbers_cm-1": "572i 80 126 133 193 242 253 305 357 399 435 444 478 513 543 624 666 716 813 873 944 960 1006 1042 1122 1191 1244 1265 1353 1381 1417 1423 1555 1712 2934 2976 2984 3001 3052", "structure_Å": "C1 0.00 0.00 1.53; H2 1.07 0.02 1.78; H3 0.19 -1.67 1.30; C4 -0.92 0.16 2.68; C5 -0.53 1.07 3.80; H6 -1.27 1.03 4.60; H7 -0.44 2.10 3.44; H8 0.46 0.79 4.21; N9 -2.06 -0.46 2.69; C10 -2.32 -1.24 1.56; C11 -3.19 -2.37 1.73; H12 -4.01 -2.32 2.46; N13 -3.00 -3.48 1.02; Co(s) -0.83 -1.35 0.19; Si(s) -0.45 0.99 -0.01; Si(s) 0.99 -2.76 0.00; Si(s) -2.84 -0.03 0.01; Si(s) -4.25 -4.38 -0.01; Si(s) -1.57 -3.51 -0.09"}}, "run_times": ["a search for a fragment's poses with the learned potential PET-MAD (103 atoms): 1,374 s on 16 vCPUs (Intel Xeon).", "a search for a step's saddles with the learned potential PET-MAD (103 atoms): 2,254 s on 16 vCPUs (Intel Xeon).", "rev-vdW-DF2 search for a saddle and its ends in our DFT code, with the learned potential PET-MAD choosing the steps (103 atoms): 605 s on 16 vCPUs (AMD EPYC).", "rev-vdW-DF2 relaxation of a slab in our DFT code (90 atoms): 25 s on 16 vCPUs (AMD EPYC).", "rev-vdW-DF2 single point on a slab in our DFT code, with a search for lower electronic states, 3 runs (90 to 103 atoms): 59 to 894 s each on 16 vCPUs (AMD EPYC, Intel Xeon).", "r²SCAN+rVV10 single point on a slab in our DFT code, with a search for lower electronic states, 2 runs (90 to 103 atoms): 132 to 154 s each on 16 vCPUs (AMD EPYC).", "optB88-vdW single point on a slab in our DFT code, with a search for lower electronic states, 2 runs (90 to 103 atoms): 74 to 154 s each on 16 vCPUs (Intel Xeon).", "RPBE single point on a slab in our DFT code, with a search for lower electronic states, 2 runs (90 to 103 atoms): 38 to 42 s each on 16 vCPUs (AMD EPYC).", "searches for saddles and their ends with a learned potential, and not DFT (103 atoms): 20 s on one shared H100.", "rev-vdW-DF2 force constants of an adsorbate by finite differences in our DFT code, 3 runs (103 atoms): 384 to 410 s each on 16 vCPUs (AMD EPYC)."]}